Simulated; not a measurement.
{"formula": "LiBa3Pu2O9", "space_group": "Cm", "property": "effective masses", "method": {"name": "r²SCAN without spin–orbit coupling or phonons, as the bare bands' conductivity masses, averaged over each edge's carriers at 300 K", "program": "The DFT code and BoltzTraP2 26.3.1"}, "notes": ["A carrier's mass is the harmonic mean over directions.", "The distance to the next band is the least at one k-point, among the states within 0.1 eV of the edge.", "A density-of-states mass is that of one band with both spins which would hold as many carriers.", "The moments are held in their order, which a real crystal may have lost at 300 K. Another order, even of nearly the same energy, can halve or double a heavy mass.", "In reality an actinide's 5f bands are much changed by spin–orbit coupling and by correlation, which are left out, so the figures for any edge that is made of them are only a rough guide.", "Coordinates of k are in the reciprocal axes of the conventional cell.", "The remaining notes are on the crystal's structure and ground state.", "A partly filled 5f shell has several states in r²SCAN, and a calculation can end in one that is up to 0.1 eV per atom above the lowest, with another gap and another ranking of the magnetic orders. An order of the 5f electrons can distort a crystal far more here than it really does: in our tests it strained a cubic one by 3.5%.", "r²SCAN puts the filled 5f levels of plutonium too high and the empty ones too low, so the real gap may be much wider than r²SCAN's, as it was by 1.5 to 2 eV in our tests of three dioxides.", "r²SCAN can choose the wrong magnetic order, or give one to a crystal that really has none."], "caution": "Some of these results are doubtful; see the notes after them.", "values": {"electron_mass_mₑ": 19, "electron_masses_by_direction_mₑ": {"at 3° from the normal to the ab plane": 12, "at 3° from a": 19, "along b": 41}, "electron_density_of_states_mass_mₑ": 8.5, "effective_density_of_conduction_states_at_300_K_per_cm3": 6.2e+20, "conduction_bottom_at": "zone-boundary point k = (0, 0, 0.5)", "distance_to_the_next_conduction_band_of_its_spin_eV": 0.02, "distance_to_the_conduction_bottom_of_the_other_spin_eV": 0.35, "hole_mass_mₑ": 12, "hole_masses_by_direction_mₑ": {"along c": 7.5, "along b": 9.5, "along a": 48}, "hole_density_of_states_mass_mₑ": 7.6, "effective_density_of_valence_states_at_300_K_per_cm3": 5.3e+20, "valence_top_at": "zone-boundary point k = (0.5, 0.5, 0)", "distance_to_the_next_valence_band_of_its_spin_eV": 0.0, "distance_to_the_valence_top_of_the_other_spin_eV": 0.11}, "structure": {"cell": {"a": 10.408, "b": 5.998, "c": 7.43, "beta": 90.19}, "sites": [["Li", "2a", 0, 0, 0], ["Ba", "2a", 0.0026, 0, 0.4784], ["Ba", "2a", 0.3317, 0, 0.1288], ["Ba", "2a", 0.6655, 0, 0.8349], ["Pu", "2a", 0.3349, 0, 0.6524], ["Pu", "2a", 0.6677, 0, 0.3072], ["O", "2a", 0.1662, 0, 0.7936], ["O", "2a", 0.5137, 0, 0.504], ["O", "2a", 0.8222, 0, 0.1427], ["O", "4b", 0.0798, 0.2551, 0.1593], ["O", "4b", 0.2653, 0.244, 0.4774], ["O", "4b", 0.4049, 0.236, 0.8109]], "relaxed_in": "r²SCAN", "starting_structure": "a calculated one from the Alexandria database"}, "ground_state": {"method": "r²SCAN", "program": "dft", "energy_above_hull_meV_per_atom": 38, "magnetic_order": "ferrimagnetic"}, "notes_on_the_results": {"notes": ["HSE06 puts the conduction bottom at zone-boundary point k = (0.5, 0.5, −0.5), so the electrons' masses may differ from these.", "The gap of these bands, 0.70 eV, is well under HSE06's, 2.51, so their edges may be other states than the real ones, or have other shapes.", "The remaining notes are on the crystal's structure and ground state.", "The crystal's relaxation began in space group P-3m1 with 15 atoms in the primitive cell, and didn't keep that symmetry.", "The ground state's moments on plutonium are the spins alone, without the orbital moments that spin–orbit coupling brings. The real moments on plutonium, and their order, may be quite different, or they may vanish."], "on_the_method": {"known_error": "We have no test on magnets or on bands as narrow as its electrons' and holes', whose masses depend strongly on the functional, and whose real carriers often hop as small polarons."}}, "run_times": {"this_property": ["r²SCAN single point with band energies, 4 runs (15 atoms, 160 k-points, spin-polarised): from 1.7 min (bands at 247 k-points) to 3.0 min (bands at 320 k-points) on 16 vCPUs (Intel Xeon), summing to 9.0 min.", "BoltzTraP2, band interpolation and Boltzmann transport (15 atoms, 7 bands, 276 irreducible k-points): 4 s on 4 vCPUs (AMD EPYC).", "Together these used 2.4 vCPU-hours."]}}